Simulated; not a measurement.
{"material": "amorphous SiO₂/largely crystalline HfO₂ with an oxide layer of 75% P and 25% Pr", "family": "dipole layers between amorphous silica and largely crystalline hafnia", "design": {"dopant": "P", "codopant": "Pr", "share": 25}, "added_cations_1e14_per_cm2": {"P": 5.44, "Pr": 1.81}, "method": "Learned potentials made this structure. NEP89 quenched the two films, and PET-MAD relaxed them, and then, with every mass set to 25 u, melted the middle of the stack at 5000 K, held it at 3200 K for 4.5 ps, cooled it to 1400 K in 9 ps and then to 100 K, and relaxed it. r²SCAN in our DFT code at 500 eV (PAW, Γ point, dipole correction) then relaxed it for up to 12 steps, towards 0.12 eV/Å. Atoms tagged 0 stayed where the potentials put them, and those tagged 2 moved as one body. The undoped stacks' and crystalline oxides' values were calculated beforehand in our DFT code, with the same PAW files. A threshold shift is the vacuum step of a blank, which is the same stack with a layer of HfO₂, less this stack's. The learned potential is poor for open 4f shells, so it melted La in place of Pr, and only the DFT relaxation tells the two apart. There Pr is trivalent, with its 4f electrons held in the core, so their levels are left out of the gap. In trials with P alone, no chain of bonds joined the silica to the hafnia in 3 of 16 cells. The shift of such a cell is that of two separate faces with the oxide between them, and not of a bonded gate stack.", "check_against_measurements": "This method missed its check: for six elements, differences between mean shifts were 0.32 V off, where 0.25 was allowed and predicting no change gives 0.44. That supports a large change's direction, and not its size. The other quantities are unchecked. No measured shift was compared for P. No measured shift was compared for Pr.", "limits": "There is no silicon channel, gate metal or fixed charge, and the layer was put at the interface by hand. The potentials have no explicit long-range electrostatics. PET-MAD's energies favour large dipoles more than r²SCAN's do, so it probably exaggerates differences between layers. The slab's free faces can set its gap. The melt's height is fixed by an assumed volume for each oxide, which the added thickness mostly repeats.", "note": "This is one small glass. Its step scatters from glass to glass by 0.6 to 1.2 V, depending on the layer, so only the mean of many is a prediction. A state's shares are as our DFT code divides it among the atoms, and another division would give other shares.", "caution": "Some of these results are doubtful; see the notes after them.", "zero_of_the_shifts": "The blank only adds HfO₂ to HfO₂, which should shift nothing, yet its vacuum step lies 0.26 ± 0.05 V from that of the stack with no layer, for an unknown cause. So the zero of these shifts is unsure by about that much, and those from the blank were mostly more negative than the measured ones.", "threshold_shift_of_all_cells_V": {"mean": -0.481, "standard_error": 0.098, "cells": 127, "mean_from_the_stack_with_no_layer": -0.208}, "r2SCAN": {"vacuum_step_hafnia_less_silica_eV": 0.004, "slab_gap_eV": 3.993, "highest_filled_state_shares": {"O": 0.95, "Si": 0.0, "Hf": 0.02, "Pr": 0.0, "P": 0.03}, "lowest_empty_state_shares": {"O": 0.69, "Si": 0.29, "Hf": 0.0, "Pr": 0.01, "P": 0.0}, "threshold_shift_V": -0.738, "largest_force_left_eV_per_angstrom": 0.237, "dopants": {"P": {"effective_coordination_number": 3.87, "oxygen_bond_angstrom": 1.535, "share_of_its_oxygens_on_Si": 0.1, "share_of_its_oxygens_on_Hf": 0.38}, "Pr": {"effective_coordination_number": 4.88, "oxygen_bond_angstrom": 2.368, "share_of_its_oxygens_on_Si": 0.0, "share_of_its_oxygens_on_Hf": 0.4}}, "Si_O_Si_bridges": 47, "oxygens_on_one_Si": 2, "O_O_bonds": 0}, "structure_from_the_learned_potentials": {"cell_angstrom": [10.5, 10.5, 30.0], "elements": "O O Si O O O O O O O Si O O O Si Si O O Si Si O O Si Si O O Si O Si Si O Si Si Si Si Si O Si Si O Si O Si O O O O O Si O O O O O O Si O O O O O O O Si O O Si O O O O O O Hf Hf Hf O O O Hf O O O O O Hf O O O Hf Hf Hf O O O Hf O O O O O Hf O O O O O O O Hf O O O O Hf O Hf O O Hf Hf O O O Hf O O O O O Hf O Hf Hf Hf Hf O Hf O O O Hf O Hf O O O O O O O Pr O P O O P P Pr P O O O O O P O O O P", "tags": "10100010110100101111011010000011100011111111101011110000100000100001011122112221211122111112122221211212212122121111121221112222222111121112222111111111111111111111111111", "positions_angstrom": [[8.445, 8.814, 9.98], [10.096, 2.97, 6.039], [1.171, 9.456, 11.125], [10.276, 7.886, 8.162], [8.275, 9.634, 7.519], [0.673, 5.413, 7.281], [5.618, 4.158, 11.018], [6.567, 9.819, 5.374], [1.129, 6.338, 9.74], [0.766, 0.324, 11.979], [7.968, 6.648, 6.388], [4.175, 3.949, 13.211], [10.433, 0.871, 7.584], [6.603, 4.826, 8.38], [6.49, 7.055, 11.937], [10.237, 1.318, 6.029], [1.609, 2.988, 13.242], [10.388, 3.938, 11.278], [9.764, 1.033, 11.791], [2.385, 5.545, 10.369], [8.426, 7.992, 5.532], [3.245, 2.568, 11.162], [5.665, 4.289, 12.665], [3.906, 7.888, 7.938], [3.625, 6.534, 10.603], [9.047, 0.356, 5.405], [1.273, 0.52, 8.415], [5.052, 3.951, 6.559], [8.095, 9.594, 5.906], [8.754, 8.41, 8.471], [6.81, 6.389, 10.486], [3.927, 8.096, 10.858], [3.081, 2.784, 9.556], [2.573, 0.771, 5.875], [4.541, 2.48, 7.009], [5.128, 10.182, 6.039], [2.634, 8.883, 11.5], [2.86, 3.578, 12.385], [8.863, 8.794, 11.532], [7.86, 7.843, 12.362], [6.716, 4.846, 9.999], [5.261, 8.127, 11.778], [0.103, 3.523, 12.861], [2.744, 4.354, 9.335], [9.009, 6.436, 15.145], [2.347, 10.496, 7.31], [6.329, 1.026, 14.731], [4.578, 6.407, 7.789], [9.435, 3.357, 10.046], [2.17, 4.944, 11.841], [8.015, 3.988, 10.399], [9.504, 1.738, 10.356], [7.896, 7.128, 7.957], [5.435, 1.147, 6.721], [3.135, 2.264, 6.213], [9.962, 4.317, 7.001], [8.739, 10.324, 12.108], [4.354, 2.448, 8.616], [2.32, 7.533, 7.699], [6.473, 6.124, 6.031], [8.878, 5.3, 6.278], [1.109, 0.936, 5.194], [4.147, 8.655, 9.358], [0.96, 6.769, 8.175], [9.624, 3.639, 8.448], [4.681, 8.892, 6.924], [5.628, 5.337, 7.182], [1.816, 1.877, 9.115], [3.78, 10.468, 5.115], [10.465, 8.437, 11.564], [9.727, 2.132, 12.99], [1.065, 9.898, 9.569], [5.736, 5.659, 22.874], [6.991, 2.157, 24.456], [8.586, 3.824, 19.455], [6.023, 2.178, 20.778], [8.459, 5.661, 23.061], [5.737, 2.158, 22.873], [5.699, 0.408, 24.83], [3.417, 7.561, 19.257], [5.697, 7.414, 24.83], [9.861, 0.419, 21.248], [9.416, 8.93, 15.366], [7.364, 9.276, 19.009], [0.444, 3.91, 24.822], [9.575, 7.41, 23.348], [4.274, 9.531, 15.303], [1.902, 7.241, 20.724], [7.165, 0.387, 21.019], [3.376, 0.397, 19.529], [8.626, 0.468, 19.565], [6.993, 9.156, 24.456], [7.081, 3.963, 20.95], [3.211, 2.16, 23.07], [5.739, 9.155, 22.872], [9.573, 3.91, 23.348], [0.445, 0.409, 24.823], [8.282, 0.932, 17.176], [8.461, 9.159, 23.062], [4.583, 3.876, 21.194], [7.1, 7.475, 20.887], [4.323, 7.412, 23.36], [9.88, 9.259, 19.324], [8.14, 7.408, 24.878], [2.885, 3.91, 24.882], [4.44, 5.643, 19.244], [5.697, 3.912, 24.831], [1.926, 4.059, 20.743], [8.138, 3.91, 24.874], [1.736, 9.158, 24.455], [9.829, 3.986, 21.171], [0.443, 7.409, 24.823], [4.588, 7.42, 21.175], [9.942, 2.09, 19.33], [5.978, 5.699, 20.693], [2.232, 2.059, 19.263], [0.814, 2.127, 20.74], [0.487, 5.654, 22.866], [9.091, 7.435, 17.404], [1.737, 5.657, 24.454], [6.992, 5.66, 24.455], [1.88, 0.384, 21.062], [4.606, 0.434, 21.223], [4.73, 2.144, 19.214], [9.574, 0.41, 23.35], [3.209, 9.162, 23.07], [2.884, 0.41, 24.885], [3.209, 5.661, 23.068], [0.484, 2.158, 22.868], [8.14, 0.408, 24.877], [4.325, 0.41, 23.361], [7.432, 2.164, 19.31], [8.531, 7.613, 19.396], [0.802, 9.154, 20.718], [6.009, 9.187, 20.785], [4.325, 3.912, 23.358], [9.82, 7.29, 21.06], [3.462, 3.729, 19.414], [7.691, 5.697, 19.249], [0.486, 9.155, 22.868], [8.457, 2.159, 23.061], [1.738, 2.159, 24.454], [2.883, 7.41, 24.883], [0.701, 5.651, 20.842], [1.857, 9.467, 16.139], [6.642, 3.199, 13.386], [1.705, 6.735, 18.038], [7.154, 8.041, 15.905], [5.745, 3.284, 15.794], [0.924, 6.83, 14.375], [4.731, 9.187, 19.297], [0.433, 0.009, 14.881], [10.156, 4.626, 13.982], [8.63, 7.78, 16.002], [6.137, 5.831, 12.952], [0.391, 5.237, 16.321], [10.472, 5.872, 14.917], [3.345, 9.386, 16.501], [6.162, 10.114, 16.618], [1.116, 5.389, 17.749], [10.315, 1.851, 16.071], [3.711, 0.127, 17.408], [3.73, 8.093, 17.238], [8.155, 2.586, 15.198], [2.193, 9.238, 19.248], [6.573, 2.519, 14.854], [8.799, 3.468, 17.388], [10.489, 5.177, 18.841], [2.161, 4.303, 17.817], [8.906, 2.212, 16.554]]}, "structure_after_r2SCAN": {"cell_angstrom": [10.5, 10.5, 30.0], "elements": "O O Si O O O O O O O Si O O O Si Si O O Si Si O O Si Si O O Si O Si Si O Si Si Si Si Si O Si Si O Si O Si O O O O O Si O O O O O O Si O O O O O O O Si O O Si O O O O O O Hf Hf Hf O O O Hf O O O O O Hf O O O Hf Hf Hf O O O Hf O O O O O Hf O O O O O O O Hf O O O O Hf O Hf O O Hf Hf O O O Hf O O O O O Hf O Hf Hf Hf Hf O Hf O O O Hf O Hf O O O O O O O Pr O P O O P P Pr P O O O O O P O O O P", "tags": "10100010110100101111011010000011100011111111101011110000100000100001011122112221211122111112122221211212212122121111121221112222222111121112222111111111111111111111111111", "positions_angstrom": [[8.416, 8.836, 9.959], [10.096, 2.97, 6.039], [1.108, 9.469, 11.103], [10.276, 7.886, 8.162], [8.275, 9.634, 7.519], [0.673, 5.413, 7.281], [5.627, 4.215, 10.973], [6.567, 9.819, 5.374], [1.122, 6.321, 9.738], [0.697, 0.366, 11.904], [7.968, 6.648, 6.388], [4.227, 3.902, 13.196], [10.433, 0.871, 7.584], [6.603, 4.826, 8.38], [6.412, 7.155, 11.906], [10.237, 1.318, 6.029], [1.661, 2.884, 13.176], [10.517, 3.872, 11.147], [9.678, 1.071, 11.723], [2.381, 5.54, 10.382], [8.426, 7.992, 5.532], [3.304, 2.526, 11.133], [5.668, 4.38, 12.619], [3.906, 7.888, 7.938], [3.578, 6.577, 10.625], [9.047, 0.356, 5.405], [1.273, 0.52, 8.415], [5.052, 3.951, 6.559], [8.095, 9.594, 5.906], [8.754, 8.41, 8.471], [6.714, 6.494, 10.442], [3.869, 8.146, 10.859], [3.083, 2.784, 9.55], [2.573, 0.771, 5.875], [4.541, 2.48, 7.009], [5.128, 10.182, 6.039], [2.58, 8.943, 11.479], [2.925, 3.519, 12.364], [8.81, 8.837, 11.522], [7.799, 7.896, 12.333], [6.726, 4.938, 9.996], [5.207, 8.242, 11.751], [0.195, 3.526, 12.748], [2.761, 4.359, 9.339], [9.325, 6.725, 14.7], [2.347, 10.496, 7.31], [6.38, 1.494, 14.894], [4.578, 6.407, 7.789], [9.414, 3.394, 10.029], [2.217, 4.879, 11.835], [8.097, 4.204, 10.422], [9.347, 1.774, 10.307], [7.896, 7.128, 7.957], [5.435, 1.147, 6.721], [3.135, 2.264, 6.213], [9.962, 4.317, 7.001], [8.658, 10.377, 12.045], [4.354, 2.448, 8.616], [2.32, 7.533, 7.699], [6.473, 6.124, 6.031], [8.878, 5.3, 6.278], [1.109, 0.936, 5.194], [4.106, 8.671, 9.346], [0.96, 6.769, 8.175], [9.624, 3.639, 8.448], [4.681, 8.892, 6.924], [5.628, 5.337, 7.182], [1.813, 1.879, 9.108], [3.78, 10.468, 5.115], [10.404, 8.465, 11.533], [9.753, 2.181, 12.898], [1.026, 9.893, 9.541], [6.128, 5.993, 22.366], [7.383, 2.491, 23.948], [8.957, 4.171, 19.036], [6.393, 2.499, 20.279], [8.851, 5.996, 22.553], [6.128, 2.492, 22.366], [6.091, 0.743, 24.322], [3.822, 7.888, 18.742], [6.089, 7.748, 24.322], [10.28, 0.75, 20.747], [9.769, 9.2, 14.841], [7.778, 9.596, 18.529], [0.836, 4.244, 24.314], [9.967, 7.744, 22.841], [4.759, 9.742, 14.799], [2.316, 7.569, 20.224], [7.562, 0.708, 20.538], [3.749, 0.731, 18.997], [9.035, 0.802, 19.096], [7.385, 9.49, 23.948], [7.455, 4.304, 20.488], [3.603, 2.494, 22.562], [6.131, 9.489, 22.364], [9.965, 4.244, 22.84], [0.837, 0.743, 24.315], [8.764, 1.222, 16.812], [8.853, 9.493, 22.554], [4.965, 4.187, 20.665], [7.504, 7.816, 20.408], [4.715, 7.746, 22.852], [10.291, 9.59, 18.828], [8.532, 7.742, 24.371], [3.277, 4.244, 24.374], [4.833, 5.972, 18.739], [6.089, 4.246, 24.323], [2.337, 4.398, 20.213], [8.53, 4.244, 24.366], [2.128, 9.493, 23.948], [10.242, 4.321, 20.689], [0.835, 7.744, 24.315], [4.986, 7.79, 20.634], [10.339, 2.436, 18.851], [6.373, 6.038, 20.186], [2.62, 2.395, 18.735], [1.222, 2.474, 20.237], [0.879, 5.988, 22.358], [9.505, 7.771, 16.931], [2.129, 5.992, 23.946], [7.384, 5.994, 23.947], [2.284, 0.721, 20.531], [4.991, 0.755, 20.699], [5.128, 2.452, 18.677], [9.966, 0.745, 22.842], [3.6, 9.496, 22.562], [3.276, 0.744, 24.377], [3.601, 5.995, 22.56], [0.876, 2.492, 22.36], [8.532, 0.742, 24.369], [4.717, 0.745, 22.853], [7.826, 2.497, 18.862], [8.94, 7.93, 18.931], [1.205, 9.484, 20.221], [6.401, 9.526, 20.285], [4.717, 4.246, 22.851], [10.231, 7.621, 20.563], [3.872, 4.056, 18.875], [8.058, 6.037, 18.773], [0.878, 9.489, 22.36], [8.849, 2.493, 22.554], [2.13, 2.493, 23.946], [3.275, 7.744, 24.375], [1.131, 5.986, 20.36], [2.298, 9.663, 15.482], [6.764, 3.37, 13.249], [2.095, 7.074, 17.541], [7.516, 8.348, 15.499], [6.146, 3.942, 15.647], [1.225, 6.891, 13.774], [5.179, 9.556, 18.719], [0.719, 0.403, 14.626], [10.311, 4.751, 13.724], [8.991, 8.084, 15.541], [6.012, 5.944, 12.903], [0.714, 5.569, 15.9], [10.75, 6.078, 14.476], [3.76, 9.638, 15.925], [6.479, 10.277, 16.432], [1.489, 5.731, 17.283], [10.671, 2.34, 15.674], [4.023, 0.399, 16.847], [4.147, 8.382, 16.733], [8.392, 2.871, 14.926], [2.602, 9.55, 18.75], [6.787, 2.936, 14.804], [9.123, 3.843, 17.0], [10.876, 5.539, 18.386], [2.528, 4.639, 17.318], [9.264, 2.568, 16.211]]}, "notes_on_the_results": {"known_limit": "Where our DFT code holds a lanthanide's 4f shell in the core, it uses pslibrary's PAW files with an added f projector. That projector was set by agreement with VASP, so a repeat in VASP isn't wholly independent. "}, "run_times": ["melt and quench of 2 cells with the learned potential PET-MAD, 64 runs (170 atoms): 2,153 to 7,219 s each on 4 vCPUs (AMD EPYC, Intel Xeon).", "r²SCAN relaxation in our DFT code, 128 runs (170 atoms): 154 to 1,458 s each on 16 vCPUs (AMD EPYC, Intel Xeon).", "HSE06 single point in our DFT code, 4 runs (170 atoms): 589 to 889 s each on 16 vCPUs (AMD EPYC, Intel Xeon)."]}